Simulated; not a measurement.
{"film": "amorphous In–Zn oxide (In:Zn = 2:1)", "defect": "none", "method": "Plane-wave PAW DFT in VASP 6.6.1, with the potentials In_d, Ga_d_GW, Zn, O and H, at 450 eV, in a periodic amorphous cell of about 72 metal atoms, made self-consistent at the one k-point (¼, ¼, ¼). Each run begins with a rough one in PBEsol, which in a charged cell gives a BRMIX warning, as it starts from neutral atoms. Every run is a single point at a structure that r²SCAN relaxed in our DFT code, in a cell that a learned potential had quenched. r²SCAN and LAK are meta-GGAs, and HSE06 is a screened hybrid. A shift is a core electron's binding energy, as XPS sees it, less its element's mean in the perfect cell. An initial-state shift has no hole, and is that of the depth of r²SCAN's 1s level, for the metals too. A shift with the hole comes from the cost in total energy of taking an electron from one atom's O 1s, In 3d, Ga 2p or Zn 2p shell and out of the cell, while the valence electrons relax, without spin, and the atoms and the other core electrons are held. That cost less the 1s level's depth is set against its mean over eight O, or two atoms of that metal, drawn at random from the perfect cell, and the difference is added to the initial-state shift. So a cell's drawn atoms of one element have the same mean shift in every method, and the methods' agreement on the metals is partly by construction. The crystals were relaxed in r²SCAN in VASP, and then run likewise. In, Ga and Zn count as bonded to O within 2.65, 2.35 and 2.5 Å, and to H within 2.45, 2.2 and 2.25, and H to O within 1.3.", "film's_making": "The film is modelled by 8 cubic, periodic and stoichiometric cells of 168 atoms, with no surface and no hydrogen of their own. A learned potential cooled each from a melt, at 30 K/ps from 1,900 to 700 K, at no pressure. Most compositions were cooled more slowly, but those like this one then tend to crystallise. r²SCAN relaxed the cells to zero pressure, though a cube keeps a shear stress of about 1 GPa, and aged them: it put a vacancy (neutral, and +2) or a proton at each O, or a hydride beside each metal atom, relaxed, undid that and relaxed again, and kept any form that was over 0.04 eV lower with no O–O or metal–metal bond. A wider search can still find lower ones. A sputtered or ALD film isn't made so, and its structure may differ.", "known_errors": "An initial-state shift can have the wrong sign beside a defect: in our first 450 or so defects, r²SCAN's hole added 0.4 to 1.0 eV at a hydroxyl, and took 0.3 to 1.0 eV from a metal with trapped electrons, 0.2 ± 0.1 from a hydride's metal and 0.1 ± 0.2 from an O beside a vacancy. Beside a charged defect that was alone, with no free carriers, the shifts would be roughly 0.2 eV higher for each positive charge and lower for each negative one, which can be 100% of them, and that isn't added. The few drawn atoms leave the zero of the shifts with a hole unsure by about 0.04 eV, or 8% of a shift of 0.5 eV. In five defects' cells, a cutoff of 600 eV or four k-points moved r²SCAN's shifts by at most 0.01 eV, or 2% of their mean size. Between gases, such shifts were within about 5% of those of PySCF with all electrons, though each metal had only two or three gases. No larger cell was tried, and no second code has repeated a film.", "lab_check": "Against hydroxyls' measured O 1s shifts in eight crystalline hydroxides and oxyhydroxides, r²SCAN's were 14% (0.16 eV) off on average, mostly too small, which passes our bar of 25%. LAK's and HSE06's were 12% off. In amorphous InGaZnO₄, ZnGa₂O₄ and ZnAl₂O₄, seven separations of O 1s from a metal's line, less the same in that metal's own oxide, were 92% (0.23 eV) off in r²SCAN, which misses that bar, though the sources themselves scatter by 0.1 to 0.3 eV. The shifts of metal–metal bonds in GaSe and InSe had the right sign and were 33% too small, but are too few for a test. No shift at a vacancy or a hydride was checked.", "summary_of": "XPS shifts", "density_g/cm³": 6.48, "cells": 8, "the In 3d shift of an atom drawn at random, with the hole, in eV": {"values": 16, "mean": {"r²SCAN": -0.06, "LAK": -0.06, "HSE06": -0.06}, "standard_deviation": {"r²SCAN": 0.27, "LAK": 0.27, "HSE06": 0.28}, "least": {"r²SCAN": -0.41, "LAK": -0.43, "HSE06": -0.41}, "most": {"r²SCAN": 0.58, "LAK": 0.58, "HSE06": 0.61}, "mean_by_the_atom's_neighbours,_or_for_a_hydroxyl's_H_by_its_O's": {"5 O (3 values)": {"r²SCAN": 0.11, "LAK": 0.1, "HSE06": 0.11}, "6 O (12 values)": {"r²SCAN": -0.15, "LAK": -0.15, "HSE06": -0.16}}}, "the O 1s shift of an atom drawn at random, with the hole, in eV": {"values": 64, "mean": {"r²SCAN": 0.0, "LAK": 0.0, "HSE06": 0.0}, "standard_deviation": {"r²SCAN": 0.31, "LAK": 0.32, "HSE06": 0.32}, "least": {"r²SCAN": -0.65, "LAK": -0.66, "HSE06": -0.7}, "most": {"r²SCAN": 0.65, "LAK": 0.62, "HSE06": 0.62}, "mean_by_the_atom's_neighbours,_or_for_a_hydroxyl's_H_by_its_O's": {"In2Zn (4 values)": {"r²SCAN": -0.3, "LAK": -0.3, "HSE06": -0.31}, "In2Zn2 (9 values)": {"r²SCAN": 0.06, "LAK": 0.04, "HSE06": 0.05}, "In3 (10 values)": {"r²SCAN": -0.14, "LAK": -0.12, "HSE06": -0.13}, "In3Zn (26 values)": {"r²SCAN": 0.01, "LAK": 0.01, "HSE06": 0.01}, "In4 (9 values)": {"r²SCAN": 0.16, "LAK": 0.18, "HSE06": 0.19}, "InZn3 (4 values)": {"r²SCAN": 0.09, "LAK": 0.07, "HSE06": 0.06}}}, "the Zn 2p shift of an atom drawn at random, with the hole, in eV": {"values": 16, "mean": {"r²SCAN": -0.05, "LAK": -0.05, "HSE06": -0.05}, "standard_deviation": {"r²SCAN": 0.29, "LAK": 0.3, "HSE06": 0.3}, "least": {"r²SCAN": -0.55, "LAK": -0.55, "HSE06": -0.56}, "most": {"r²SCAN": 0.52, "LAK": 0.53, "HSE06": 0.54}, "mean_by_the_atom's_neighbours,_or_for_a_hydroxyl's_H_by_its_O's": {"4 O (13 values)": {"r²SCAN": -0.02, "LAK": -0.02, "HSE06": -0.02}, "5 O (3 values)": {"r²SCAN": -0.17, "LAK": -0.16, "HSE06": -0.17}}}, "the binding energy of O 1s less In 3d's, less the same in crystalline In₂O₃, in eV": {"values": 8, "mean": {"r²SCAN": -0.12, "LAK": -0.13, "HSE06": -0.13}, "standard_deviation": {"r²SCAN": 0.04, "LAK": 0.04, "HSE06": 0.03}, "least": {"r²SCAN": -0.18, "LAK": -0.19, "HSE06": -0.18}, "most": {"r²SCAN": -0.05, "LAK": -0.08, "HSE06": -0.1}}, "the binding energy of O 1s less Zn 2p's, less the same in crystalline ZnO, in eV": {"values": 8, "mean": {"r²SCAN": -0.53, "LAK": -0.51, "HSE06": -0.47}, "standard_deviation": {"r²SCAN": 0.07, "LAK": 0.08, "HSE06": 0.07}, "least": {"r²SCAN": -0.63, "LAK": -0.64, "HSE06": -0.57}, "most": {"r²SCAN": -0.42, "LAK": -0.4, "HSE06": -0.36}}}